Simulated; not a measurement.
{"formula": "Ba2Pd3Bi5", "space_group": "Ibam", "property": "orbital make-up of the electronic states", "method": {"name": "r²SCAN+rVV10, with Löwdin's projections of the states", "program": "our DFT code", "known_error": "In our tests on 61 crystals, our DFT code and VASP agreed within 0.05 eV on a centre and 1 point on a share nine times in ten, but another choice of orbitals often changes a share by 10 to 60% of itself, and typically moves a centre by 0.1 eV, or by 0.3 for an early metal's d and 0.7 for a metal's p."}, "notes": ["Our DFT code projects the states on free atoms' orbitals, made orthogonal by Löwdin's method, and our own script averages over energy, so counts and shares are approximate.", "A shell's centre is the mean energy of the middle 80% of its filled states, over all its element's atoms, and its marks are the means around their 10% and 90% points. Its count includes its share of the bonds, so a formally empty shell has one too.", "Energies are from the Fermi level, and states are counted down to −12 eV, or −17 for Ba 5p, Bi 6s and Bi 6p. A shell may have gaps between its marks, so its centre is a mean and needn't be a level. Weight in a distant band can pull a mark far out, and the centre too.", "Densities of states are of both spins, and are converged to about 5%, except beside narrow peaks and in dips. Those at the Fermi level are averaged over about 0.1 eV, so beside a steep edge they take in its tail.", "The rest of the states lies in shells that aren't named, such as most elements' outer s, or in no orbital, as between the atoms. Most metals' empty p shells aren't projected on, so their neighbours' counts and shares take in part of that weight.", "The empty d shell of Ba is projected on for the shares, and not for the counts.", "The d shell of Ba is wide enough to take in part of the neighbours' states, so its weight at the Fermi level can be too high.", "These states are calculated without spin–orbit coupling, which would split Ba 5p and Bi 6p."], "structure": {"cell": {"a": 11.138, "b": 14.115, "c": 7.151}, "sites": [["Ba", "8j", 0.2465, 0.3671, 0], ["Pd", "4a", 0, 0, 0.25], ["Pd", "8j", 0.1101, 0.6281, 0], ["Bi", "4b", 0.5, 0, 0.25], ["Bi", "8g", 0, 0.2475, 0.25], ["Bi", "8j", 0.1467, 0.0982, 0]], "relaxed_in": "r²SCAN+rVV10", "starting_structure": "a calculated one from the Alexandria database"}, "values": {"filled_shells": {"Ba 5p": {"electrons_per_atom": 6.0, "centre_eV": -14.09, "lower_mark_eV": -14.3, "upper_mark_eV": -13.5}, "Pd 4d": {"electrons_per_atom": 9.4, "centre_eV": -3.02, "lower_mark_eV": -4.2, "upper_mark_eV": -1.6}, "Bi 6s": {"electrons_per_atom": 1.8, "centre_eV": -11.16, "lower_mark_eV": -12.6, "upper_mark_eV": -6.3}, "Bi 6p": {"electrons_per_atom": 3.5, "centre_eV": -2.97, "lower_mark_eV": -5.7, "upper_mark_eV": -0.6}}, "states_at_the_fermi_level_per_eV_per_atom": 0.42, "mean_states_per_eV_per_atom_in_ranges_from_the_fermi_level": {"−1.5 to 0 eV": 0.51, "−0.3 to 0 eV": 0.51, "0 to 0.3 eV": 0.4, "0 to 1.5 eV": 0.44}, "shares_at_the_fermi_level_percent": {"Bi 6p": 55, "Pd 4d": 19, "Ba 5d": 13, "Bi 6s": 5, "the rest": 6}, "states_at_the_fermi_level_per_eV_per_atom_of_its_element": {"Ba 5d": 0.28, "Pd 4d": 0.27, "Bi 6s": 0.045, "Bi 6p": 0.47}}, "ground_state": {"method": "r²SCAN+rVV10", "program": "our DFT code", "energy_above_hull_meV_per_atom": 49, "magnetic_order": "none"}, "notes_on_the_results": {"notes": ["Within 1.5 eV of the Fermi level the density of states, per eV and atom and averaged over about 0.1 eV, is highest (0.74) at the lower end of that range. Within 1.5 eV of the Fermi level it is lowest (0.38) at +0.25 eV."]}, "run_times": {"this_property": ["Our DFT code, r²SCAN+rVV10 single point with density of states, 2 runs (20 atoms, 6×6×6 k-mesh, 11×11×11 k-mesh for the density of states): 2.6 to 3.7 min each on 16 vCPUs.", "Of these, the runs added for the analysis of the shells (methods run: r²SCAN+rVV10) used 59 vCPU-minutes.", "Of these, the runs added for the analysis of the Fermi level (methods run: r²SCAN+rVV10) used 42 vCPU-minutes.", "A calculation may also rest on runs that weren't added for it."]}}